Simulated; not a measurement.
{"material": "amorphous SiO₂/largely crystalline HfO₂ with an oxide layer of 50% Mg and 50% Th", "family": "dipole layers between amorphous silica and largely crystalline hafnia", "design": {"dopant": "Th", "codopant": "Mg", "share": 50}, "added_cations_1e14_per_cm2": {"Mg": 3.63, "Th": 3.63}, "method": "Learned potentials made this structure. NEP89 quenched the two films, and PET-MAD relaxed them, and then, with every mass set to 25 u, melted the middle of the stack at 5000 K, held it at 3200 K for 4.5 ps, cooled it to 1400 K in 9 ps and then to 100 K, and relaxed it. r²SCAN at 500 eV (PAW, Γ point, dipole correction) then relaxed it for up to 12 steps, towards 0.12 eV/Å. Atoms tagged 0 stayed where the potentials put them, and those tagged 2 moved as one body. The undoped stacks' and crystalline oxides' values were calculated beforehand in the DFT code, with the same PAW files. A threshold shift is the vacuum step of a blank, which is the same stack with a layer of HfO₂, less this stack's.", "check_against_measurements": "This method missed its check: for six elements, differences between mean shifts were 0.32 V off, where 0.25 was allowed and predicting no change gives 0.44. That supports a large change's direction, and not its size. The other quantities are unchecked. No measured shift was compared for Th.", "limits": "There is no silicon channel, gate metal or fixed charge, and the layer was put at the interface by hand. The potentials have no explicit long-range electrostatics. PET-MAD's energies favour large dipoles more than r²SCAN's do, so it probably exaggerates differences between layers. The slab's free faces can set its gap. The melt's height is fixed by an assumed volume for each oxide, which the added thickness mostly repeats.", "note": "This is one small glass. Its step scatters from glass to glass by 0.6 to 1.2 V, depending on the layer, so only the mean of many is a prediction. A state's shares are as the DFT code divides it among the atoms, and another division would give other shares.", "zero_of_the_shifts": "The blank only adds HfO₂ to HfO₂, which should shift nothing, yet its vacuum step lies 0.26 ± 0.05 V from that of the stack with no layer, for an unknown cause. So the zero of these shifts is unsure by about that much, and those from the blank were mostly more negative than the measured ones.", "threshold_shift_of_all_cells_V": {"mean": -0.279, "standard_error": 0.066, "cells": 128, "mean_from_the_stack_with_no_layer": -0.014}, "r2SCAN": {"vacuum_step_hafnia_less_silica_eV": -1.269, "slab_gap_eV": 4.401, "highest_filled_state_shares": {"O": 0.93, "Si": 0.0, "Hf": 0.06, "Mg": 0.0, "Th": 0.01}, "lowest_empty_state_shares": {"O": 0.45, "Si": 0.02, "Hf": 0.26, "Mg": 0.02, "Th": 0.25}, "threshold_shift_V": -0.508, "largest_force_left_eV_per_angstrom": 0.112, "dopants": {"Mg": {"effective_coordination_number": 4.09, "oxygen_bond_angstrom": 2.013, "share_of_its_oxygens_on_Si": 0.6, "share_of_its_oxygens_on_Hf": 0.47}, "Th": {"effective_coordination_number": 5.26, "oxygen_bond_angstrom": 2.33, "share_of_its_oxygens_on_Si": 0.25, "share_of_its_oxygens_on_Hf": 0.75}}, "Si_O_Si_bridges": 42, "oxygens_on_one_Si": 12, "O_O_bonds": 0}, "structure_from_the_learned_potentials": {"cell_angstrom": [10.5, 10.5, 29.0], "elements": "O O Si O Si Si Si O O O O Si O O O O O O O Si O Si O Si O Si Si O O Si O Si O O O O O Si O O Si O Si Si O O Si O O O O Si Si O O O Si O Si O O O O O O O O Si O Si Si O O O O O Hf O O Hf Hf Hf O O Hf O O O O O Hf O O Hf Hf Hf Hf O O O O O Hf O Hf O O O Hf O O O O O O O Hf Hf Hf Hf Hf O Hf Hf O O O O O O Hf O O Hf O O O Hf O O Hf O O O Mg Th Mg O Mg Th Th O O O O O Mg O O O O O Th O", "tags": "10101110010010010110101010010010010000111011101000000100111001110110001011212111111121122221121212111121122121122222111111212111111121111221111111111111111111111111", "positions_angstrom": [[3.63, 1.296, 9.86], [4.858, 1.587, 7.51], [5.245, 7.203, 9.263], [4.294, 5.002, 6.588], [1.995, 2.375, 13.486], [5.661, 3.286, 11.563], [0.227, 4.937, 13.022], [9.667, 4.363, 5.993], [8.791, 8.791, 8.136], [1.448, 1.081, 14.307], [9.619, 6.216, 7.656], [8.195, 3.984, 6.614], [4.548, 6.79, 10.722], [8.882, 0.385, 5.042], [7.023, 5.058, 6.257], [0.692, 6.182, 12.081], [2.601, 3.229, 5.777], [6.207, 3.222, 10.014], [9.949, 0.783, 12.167], [2.325, 1.642, 5.878], [1.385, 8.654, 11.773], [7.65, 1.052, 5.887], [8.389, 7.325, 14.725], [9.894, 7.629, 8.392], [4.218, 7.094, 13.133], [5.708, 5.776, 6.845], [1.197, 8.036, 6.117], [9.357, 8.208, 12.456], [0.794, 8.129, 7.714], [0.125, 5.529, 6.562], [6.183, 8.419, 9.583], [8.999, 10.402, 8.142], [2.305, 1.253, 7.481], [4.648, 4.522, 11.904], [0.942, 1.291, 5.135], [7.701, 0.554, 7.439], [5.988, 5.991, 8.433], [3.509, 1.893, 8.388], [8.723, 2.564, 10.534], [3.079, 3.136, 14.411], [3.826, 0.949, 11.414], [0.524, 9.231, 5.264], [5.038, 6.101, 12.161], [8.24, 8.528, 13.64], [1.004, 3.531, 12.834], [8.339, 3.732, 8.21], [0.124, 7.639, 11.547], [3.242, 3.494, 8.397], [4.696, 9.592, 6.954], [5.389, 7.23, 6.184], [7.774, 2.646, 5.834], [4.857, 0.524, 6.252], [4.173, 8.086, 6.861], [7.999, 5.03, 10.496], [3.883, 7.493, 8.355], [3.593, 0.827, 5.269], [7.807, 3.606, 9.721], [8.298, 9.963, 14.5], [7.743, 4.938, 12.099], [1.544, 5.079, 7.222], [6.196, 0.616, 5.354], [7.355, 0.552, 11.711], [6.964, 3.556, 12.486], [10.146, 7.476, 10.007], [0.556, 6.672, 5.496], [9.114, 0.22, 9.705], [2.502, 1.448, 12.182], [10.387, 0.167, 5.622], [2.803, 8.039, 6.0], [2.924, 4.26, 6.992], [8.838, 1.032, 11.095], [10.269, 0.291, 7.232], [5.051, 2.799, 20.69], [9.184, 6.0, 17.091], [6.134, 4.563, 22.135], [4.87, 10.466, 14.766], [1.859, 6.31, 23.112], [5.104, 6.284, 20.483], [0.02, 3.278, 19.55], [2.096, 6.336, 18.931], [10.126, 4.245, 16.183], [7.335, 6.056, 16.003], [2.997, 4.452, 19.272], [8.595, 8.075, 21.155], [9.544, 1.061, 22.889], [0.254, 9.312, 19.718], [0.523, 1.032, 18.346], [6.132, 1.063, 22.142], [8.33, 2.811, 23.236], [3.188, 8.061, 23.073], [7.022, 6.316, 21.516], [8.171, 1.03, 17.441], [5.155, 2.76, 16.645], [1.859, 9.807, 23.115], [4.091, 8.091, 21.254], [7.022, 2.812, 21.517], [8.815, 4.858, 19.089], [8.328, 6.305, 23.232], [7.598, 6.485, 19.489], [8.086, 4.284, 15.402], [5.38, 10.472, 17.451], [9.021, 3.366, 17.655], [9.546, 4.562, 22.877], [6.766, 4.86, 17.605], [7.208, 9.665, 17.566], [3.184, 1.059, 23.063], [0.107, 2.803, 22.173], [2.62, 2.499, 17.164], [7.022, 9.813, 21.52], [8.533, 4.692, 21.144], [2.615, 6.29, 21.164], [8.327, 9.807, 23.242], [0.106, 6.309, 22.176], [0.106, 9.807, 22.185], [6.131, 8.063, 22.144], [0.819, 4.556, 23.949], [4.061, 4.522, 21.206], [4.1, 1.034, 21.238], [6.618, 0.436, 13.738], [7.19, 2.884, 16.629], [1.931, 2.675, 19.085], [7.08, 1.815, 14.958], [9.544, 8.061, 22.885], [9.431, 8.025, 19.226], [3.186, 4.563, 23.061], [6.397, 7.772, 17.019], [5.1, 9.81, 20.689], [2.634, 9.775, 21.246], [1.302, 5.03, 17.178], [2.52, 10.173, 16.908], [4.054, 0.962, 16.426], [7.572, 9.522, 19.446], [0.819, 1.061, 23.958], [9.23, 1.744, 19.16], [6.661, 6.122, 12.435], [3.048, 0.986, 19.402], [10.434, 6.22, 19.41], [1.858, 2.808, 23.11], [0.818, 8.056, 23.957], [8.606, 1.056, 21.041], [2.029, 9.709, 18.961], [10.234, 2.453, 15.52], [3.185, 8.088, 19.39], [2.577, 2.803, 21.207], [0.808, 10.227, 12.929], [3.501, 4.452, 16.257], [6.323, 9.434, 11.132], [9.128, 4.898, 12.844], [5.73, 6.358, 18.528], [0.072, 0.445, 16.063], [0.35, 7.387, 15.866], [3.891, 6.328, 17.594], [0.358, 5.339, 14.593], [7.623, 2.99, 19.58], [0.475, 9.198, 14.678], [1.256, 7.89, 17.808], [3.298, 8.211, 11.725], [5.039, 1.87, 12.063], [9.163, 8.869, 17.306], [5.41, 5.89, 15.31], [6.752, 8.818, 13.007], [4.307, 9.92, 11.599], [4.364, 7.845, 15.544], [2.552, 6.862, 15.328]]}, "structure_after_r2SCAN": {"cell_angstrom": [10.5, 10.5, 29.0], "elements": "O O Si O Si Si Si O O O O Si O O O O O O O Si O Si O Si O Si Si O O Si O Si O O O O O Si O O Si O Si Si O O Si O O O O Si Si O O O Si O Si O O O O O O O O Si O Si Si O O O O O Hf O O Hf Hf Hf O O Hf O O O O O Hf O O Hf Hf Hf Hf O O O O O Hf O Hf O O O Hf O O O O O O O Hf Hf Hf Hf Hf O Hf Hf O O O O O O Hf O O Hf O O O Hf O O Hf O O O Mg Th Mg O Mg Th Th O O O O O Mg O O O O O Th O", "tags": "10101110010010010110101010010010010000111011101000000100111001110110001011212111111121122221121212111121122121122222111111212111111121111221111111111111111111111111", "positions_angstrom": [[3.688, 1.271, 9.833], [4.858, 1.587, 7.51], [5.254, 7.21, 9.25], [4.294, 5.002, 6.588], [2.039, 2.443, 13.383], [5.688, 3.316, 11.572], [0.272, 4.978, 12.926], [9.667, 4.363, 5.993], [8.791, 8.791, 8.136], [1.565, 1.131, 14.231], [9.619, 6.216, 7.656], [8.195, 3.984, 6.614], [4.571, 6.796, 10.705], [8.882, 0.385, 5.042], [7.023, 5.058, 6.257], [0.758, 6.243, 12.027], [2.601, 3.229, 5.777], [6.214, 3.225, 10.018], [9.976, 0.82, 12.148], [2.325, 1.642, 5.878], [1.423, 8.711, 11.703], [7.65, 1.052, 5.887], [8.457, 7.33, 14.636], [9.894, 7.629, 8.392], [4.258, 7.154, 13.098], [5.708, 5.776, 6.845], [1.197, 8.036, 6.117], [9.404, 8.277, 12.414], [0.794, 8.129, 7.714], [0.125, 5.529, 6.562], [6.184, 8.436, 9.547], [8.999, 10.402, 8.142], [2.305, 1.253, 7.481], [4.676, 4.553, 11.911], [0.942, 1.291, 5.135], [7.701, 0.554, 7.439], [5.988, 5.991, 8.433], [3.509, 1.893, 8.388], [8.744, 2.59, 10.523], [3.119, 3.254, 14.258], [3.872, 0.971, 11.395], [0.524, 9.231, 5.264], [5.067, 6.133, 12.152], [8.28, 8.565, 13.603], [1.017, 3.561, 12.706], [8.339, 3.732, 8.21], [0.161, 7.694, 11.512], [3.242, 3.494, 8.397], [4.696, 9.592, 6.954], [5.389, 7.23, 6.184], [7.774, 2.646, 5.834], [4.857, 0.524, 6.252], [4.173, 8.086, 6.861], [7.99, 5.057, 10.456], [3.883, 7.493, 8.355], [3.593, 0.827, 5.269], [7.808, 3.617, 9.717], [8.283, 9.973, 14.506], [7.766, 4.981, 12.062], [1.544, 5.079, 7.222], [6.196, 0.616, 5.354], [7.378, 0.579, 11.673], [7.002, 3.597, 12.472], [10.153, 7.49, 9.994], [0.556, 6.672, 5.496], [9.133, 0.238, 9.695], [2.527, 1.511, 12.082], [10.387, 0.167, 5.622], [2.803, 8.039, 6.0], [2.924, 4.26, 6.992], [8.858, 1.062, 11.079], [10.269, 0.291, 7.232], [5.152, 2.817, 20.548], [9.258, 6.018, 16.967], [6.234, 4.58, 21.996], [4.866, 10.48, 14.687], [1.959, 6.327, 22.973], [5.193, 6.303, 20.359], [0.112, 3.284, 19.434], [2.191, 6.338, 18.823], [10.19, 4.245, 16.062], [7.388, 6.036, 15.875], [3.09, 4.443, 19.131], [8.699, 8.079, 21.015], [9.644, 1.078, 22.751], [0.322, 9.341, 19.634], [0.612, 1.022, 18.254], [6.232, 1.08, 22.003], [8.43, 2.828, 23.098], [3.288, 8.078, 22.934], [7.122, 6.332, 21.378], [8.244, 1.066, 17.331], [5.196, 2.757, 16.586], [1.959, 9.824, 22.976], [4.198, 8.113, 21.12], [7.122, 2.829, 21.378], [8.944, 4.876, 18.977], [8.428, 6.322, 23.093], [7.688, 6.478, 19.357], [8.146, 4.277, 15.3], [5.481, 10.432, 17.32], [9.119, 3.376, 17.545], [9.646, 4.578, 22.738], [6.809, 4.858, 17.473], [7.333, 9.677, 17.414], [3.284, 1.076, 22.924], [0.207, 2.82, 22.035], [2.642, 2.487, 17.011], [7.122, 9.83, 21.381], [8.624, 4.697, 21.016], [2.704, 6.29, 21.023], [8.427, 9.824, 23.104], [0.206, 6.326, 22.037], [0.206, 9.824, 22.046], [6.231, 8.08, 22.005], [0.919, 4.573, 23.811], [4.162, 4.533, 21.071], [4.202, 1.056, 21.099], [6.615, 0.458, 13.682], [7.246, 2.897, 16.558], [2.017, 2.678, 18.952], [7.065, 1.84, 14.881], [9.644, 8.078, 22.747], [9.554, 8.039, 19.078], [3.286, 4.58, 22.923], [6.489, 7.785, 16.882], [5.199, 9.827, 20.553], [2.731, 9.805, 21.104], [1.383, 5.047, 17.051], [2.618, 10.119, 16.817], [4.121, 0.964, 16.379], [7.67, 9.516, 19.297], [0.918, 1.078, 23.82], [9.317, 1.757, 19.036], [6.688, 6.161, 12.41], [3.172, 1.0, 19.234], [10.527, 6.209, 19.311], [1.958, 2.825, 22.971], [0.918, 8.072, 23.818], [8.697, 1.068, 20.908], [2.099, 9.716, 18.864], [10.259, 2.49, 15.328], [3.269, 8.104, 19.27], [2.679, 2.804, 21.069], [0.872, 10.279, 12.853], [3.588, 4.475, 16.15], [6.359, 9.446, 11.096], [9.172, 4.97, 12.764], [5.818, 6.36, 18.409], [0.184, 0.509, 15.964], [0.44, 7.396, 15.759], [3.972, 6.35, 17.495], [0.43, 5.362, 14.494], [7.71, 2.996, 19.449], [0.514, 9.252, 14.593], [1.266, 7.893, 17.761], [3.33, 8.24, 11.68], [5.07, 1.894, 12.065], [9.279, 8.911, 17.176], [5.451, 5.912, 15.214], [6.792, 8.835, 12.964], [4.348, 9.946, 11.602], [4.434, 7.912, 15.518], [2.61, 6.928, 15.262]]}, "run_times": ["melt and quench of 2 cells with the learned potential PET-MAD, 64 runs (164 atoms): 2,047 to 6,307 s each on 4 vCPUs (AMD EPYC, Intel Xeon).", "r²SCAN relaxation, 128 runs (164 atoms): 174 to 1,179 s each on 16 vCPUs (AMD EPYC, Intel Xeon).", "HSE06 single point, 4 runs (164 atoms): 700 to 747 s each on 16 vCPUs (AMD EPYC)."]}